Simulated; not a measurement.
{"formula": "Au2Sb3", "space_group": "R-3m", "property": "Mössbauer parameters", "of": {"nucleus": "121Sb"}, "method": {"name": "r²SCAN", "program": "dft", "known_error": "In our tests its isomer shifts missed 16 measured ones by 0.5 mm/s on average, and its quadrupole couplings missed 83 measured ones of various elements, three of them Sb's, by 10% in the median."}, "notes": ["The parameters are for atoms at rest. Velocities are for the γ ray of 37.13 keV. The coupling is eQVzz, for the ground level's tabulated quadrupole moment Q of −543 mb (Stone, IAEA, INDC(NDS)-0833, 2021). A site's number counts its element's sites in the structure's order.", "The isomer shift is against InSb, from the density at the nucleus by a straight line that is fitted to the measured shifts of 16 sites. In our tests that line put InSb itself at +0.47 mm/s, and not at zero. How well it ranks similar crystals hasn't been tested.", "Spin–orbit coupling is left out, which can move the gradients at and beside Au and Sb. In our tests it moved some heavy elements' by next to nothing, and Bi's in Bi₂Se₃ by over half."], "caution": "Some of these results are doubtful; see the notes after them.", "structure": {"cell": {"a": 4.124, "c": 24.592}, "sites": [["Au", "6c", 0, 0, 0.3979], ["Sb", "3a", 0, 0, 0], ["Sb", "6c", 0, 0, 0.2058]], "relaxed_in": "r²SCAN", "starting_structure": "a calculated one from the Alexandria database"}, "values": {"sites": {"Sb1": {"isomer_shift_mm_per_s": -2.0, "quadrupole_coupling_mm_per_s": -0.85, "Vzz_1e21_V_per_m2": 1.95, "asymmetry": 0, "Vzz_axis": "along c"}, "Sb2": {"isomer_shift_mm_per_s": -2.08, "quadrupole_coupling_mm_per_s": -0.98, "Vzz_1e21_V_per_m2": 2.24, "asymmetry": 0, "Vzz_axis": "along c"}}, "mean_isomer_shift_mm_per_s": -2.05}, "ground_state": {"method": "r²SCAN", "program": "dft", "energy_above_hull_meV_per_atom": 41, "magnetic_order": "none"}, "notes_on_the_results": {"notes": ["At Sb2, a coarser mesh of k-points changes the quadrupole coupling by 0.07 mm/s.", "By Löwdin's projections, Sb1's valence shell holds 1.85 s and 3.43 p electrons, of which the p orbital along the axis of Vzz holds 1.12 electrons, and the two across it 1.15 each on average; Sb2's valence shell holds 1.81 s and 3.30 p electrons, of which the p orbital along the axis of Vzz holds 1.07 electrons, and the two across it 1.11 each on average. These counts move charge from anions to cations, so they compare only between sites with like neighbours, and to about 0.03 electron. In our tests an imbalance of under 0.2 electron followed the gradient poorly. In a few test crystals an s electron was worth about −19 mm/s of shift, and a p electron +1.", "The remaining notes are on the crystal's structure and ground state.", "An estimate puts this formula's other structure higher. It rests on a stored DFT result in the DFT code's r²SCAN+rVV10, shifted by a fit to the scale of the DFT code's r²SCAN. Only the shift depends on a structure that a learned potential relaxed."]}, "run_times": {"this_property": ["r²SCAN single point with electric field gradients (5 atoms, 3,200 k-points): 10 s on 16 vCPUs (AMD EPYC).", "r²SCAN single point with electric field gradients (5 atoms, 1,728 k-points): 16 s on 4 vCPUs (AMD EPYC).", "r²SCAN single point (5 atoms, 800 k-points): 12 s on 4 vCPUs (AMD EPYC).", "Together these used 4.5 vCPU-minutes."]}}